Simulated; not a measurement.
{"formula": "Rh2S3", "space_group": "Pbcn", "property": "electric field gradients and quadrupole couplings", "method": {"name": "r²SCAN", "program": "dft", "known_error": "In our tests on 74 crystals, 83 quadrupole couplings of various elements lay typically 10% from the measured ones, and within 25% four times in five, though small ones can be far off."}, "notes": ["The gradients are for atoms at rest. Vzz is the tensor's principal value of largest size. A coupling is the size of eQVzz/h, for the isotope's tabulated quadrupole moment Q (Stone, IAEA, INDC(NDS)-0833, 2021). A site's number counts its element's sites in the structure's order."], "caution": "Some of these results are doubtful; see the notes after them.", "values": {"sites": {"Rh": {"Vzz_1e21_V_per_m2": 2.05, "asymmetry": 0.83}, "S1": {"Vzz_1e21_V_per_m2": -5.74, "asymmetry": 0.18, "Vzz_axis": "at 80° to its shortest bond (to Rh)", "isotope": "33S", "quadrupole_coupling_size_MHz": 9.64, "highest_NQR_line_MHz": 4.85}, "S2": {"Vzz_1e21_V_per_m2": -4.75, "asymmetry": 0.26, "Vzz_axis": "at 78° to its shortest bond (to Rh)", "isotope": "33S", "quadrupole_coupling_size_MHz": 7.97, "highest_NQR_line_MHz": 4.03}}}, "structure": {"cell": {"a": 8.513, "b": 6.005, "c": 6.163}, "sites": [["Rh", "8d", 0.1064, 0.2487, 0.0327], ["S", "4c", 0, 0.548, 0.25], ["S", "8d", 0.1515, 0.1092, 0.3935]], "relaxed_in": "r²SCAN", "starting_structure": "a measured one from the Crystallography Open Database"}, "ground_state": {"method": "r²SCAN", "program": "dft", "energy_above_hull_meV_per_atom": 0, "magnetic_order": "none"}, "notes_on_the_results": {"notes": ["By Löwdin's projections, S1's p orbital along the axis of Vzz holds 1.55 electrons, and the two across it 1.42 each on average; S2's p orbital along the axis of Vzz holds 1.54 electrons, and the two across it 1.43 each on average. These counts move charge from anions to cations, so they compare only between sites with like neighbours, and to about 0.03 electron. So small an imbalance says little about the gradient.", "Where the asymmetry is near 1, Vzz's sign and axis say little.", "The remaining notes are on the crystal's structure and ground state.", "In r²SCAN, a gap as narrow as this crystal's is often half the real one, or less."]}, "run_times": {"this_property": ["r²SCAN single point with electric field gradients (20 atoms, 108 k-points): 16 s on 4 vCPUs (AMD EPYC).", "r²SCAN single point (20 atoms, 108 k-points): 26 s on 4 vCPUs (AMD EPYC).", "Together these used 2.8 vCPU-minutes."]}}